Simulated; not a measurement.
{"formula": "Ca6As2PCl3", "space_group": "C2/m", "property": "refractive index and optical absorption", "method": {"name": "r²SCAN+rVV10 by independent particles, moved to HSE06's gap, without excitons, local fields, phonons or spin–orbit coupling", "program": "dft", "known_error": "In our tests on 54 crystals with direct gaps over 1.2 eV, it missed the refractive index measured below the gap by 3% on average, while Abbe numbers were about a quarter too high, and absorption near the edge was often only half the measured."}, "notes": ["The onsets share the error of HSE06's gap. In our tests on 150 semiconductors to which it gave 1 to 4 eV, HSE06 missed the measured gap by 0.3 eV on average, and was up to about 1 eV too narrow in ionic ones.", "The remaining notes are on the crystal's structure and ground state.", "The gap in r²SCAN+rVV10 is typically 20 to 30% too narrow, by our tests."], "caution": "Some of these results are doubtful; see the notes after them.", "values": {"refractive_index_at_long_wavelengths": 2.35, "electronic_permittivity": 5.5, "refractive_index_at_589_nm": 2.67, "refractive_index_at_589_nm_by_polarisation": {"perpendicular to the ab plane": 2.53, "along b": 2.73, "along a": 2.74}, "birefringence_at_long_wavelengths": 0.054, "birefringence_at_589_nm": 0.206, "abbe_number": null, "onset_of_direct_absorption_at_1_per_μm_eV": 2.28, "onset_above_band_gap_eV": 0.17, "onset_of_direct_absorption_at_10_per_μm_eV": 2.62, "direct_absorption_at_589_nm_per_μm": 0, "efficiency_of_an_ideal_solar_cell_0.5_μm_thick_by_direct_absorption_percent": 15.4}, "structure": {"cell": {"a": 7.308, "b": 12.663, "c": 7.112, "beta": 109.99}, "sites": [["Ca", "4i", 0.2552, 0, 0.7809], ["Ca", "8j", 0.2371, 0.1639, 0.2197], ["As", "4g", 0, 0.3331, 0], ["P", "2a", 0, 0, 0], ["Cl", "2d", 0, 0.5, 0.5], ["Cl", "4h", 0, 0.1641, 0.5]], "relaxed_in": "r²SCAN+rVV10", "starting_structure": "a calculated one from the Alexandria database"}, "ground_state": {"method": "r²SCAN+rVV10", "program": "dft", "energy_above_hull_meV_per_atom": 29, "magnetic_order": "none"}, "notes_on_the_results": {"notes": ["Every transition is moved up by 0.31 eV, which makes the least direct gap 2.27 eV, as in HSE06. The band gap in HSE06 is 2.11 eV, and without phonons nothing is absorbed between the two.", "The transition across r²SCAN+rVV10's least direct gap, at Γ, is allowed: its Kane energy 2|p|²/m is 1.14 eV, as a mean over polarisations. That is summed over the 2 transitions within about 0.03 eV of the lowest.", "Some polarisation reaches 1 per μm at 2.27 eV, and at 2.61 eV all of them do, a spread of 0.34 eV. The first polarisation lies along a and the last perpendicular to the ab plane, 90° apart.", "Up to 9 eV, the mean ε₂, smoothed by 0.1 eV, has peaks of 6.8 at 4.4 eV and 5.6 at 5.9 eV.", "The mean index rises by 0.3190 from 656 to 486 nm, for an Abbe number of 5.2, which doesn't count, since the crystal absorbs at or near those wavelengths.", "Sunlight (AM1.5G) offers 12.3 mA/cm² above the band gap of 2.11 eV, of which a film 500 nm thick on a mirror, with no reflection at its front, absorbs 9.3 by direct transitions. With only the radiative loss of a perfect absorber with that gap, a film's efficiency would be 15.4%.", "Spin–orbit coupling, which is left out, narrows the band gap by 0.06 eV, and may move the onsets by as much."]}, "run_times": {"this_property": ["HSE06 single point with band energies (12 atoms, 36 k-points, bands at 4 k-points): 27 s on 16 vCPUs (Intel Xeon).", "r²SCAN+rVV10 single point with independent-particle optics (12 atoms, 4×4×4 k-mesh, 145 bands, k·p interpolation between the k-points): 43 s on 4 vCPUs (AMD EPYC).", "r²SCAN+rVV10 single point with independent-particle optics (12 atoms, 4×4×4 k-mesh, 1 k-point for the optics, 52 empty bands): 19 s on 4 vCPUs (AMD EPYC).", "Together these used 11 vCPU-minutes."]}}